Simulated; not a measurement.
{"formula": "Ni3Pd4Cu2", "space_group": "C2/m", "property": "electric field gradients and quadrupole couplings", "method": {"name": "r²SCAN", "program": "our DFT code", "known_error": "In our tests on 74 crystals, none a known magnet or with a U, 83 quadrupole couplings lay typically 10% from the measured ones, but small ones can be far off, and in four salts with nearly degenerate d orbitals Fe's Mössbauer splittings were mostly 1.6 to 3 times too large."}, "notes": ["The gradients are for atoms at rest. Vzz is the tensor's principal value of largest size. A coupling is the size of eQVzz/h, for the isotope's tabulated quadrupole moment Q (Stone, IAEA, INDC(NDS)-0833, 2021). A site's number counts its element's sites in the structure's order.", "The gradients are those of the magnetic state, whose order, uneven filling of the orbitals or slight distortion can give a site a gradient or an asymmetry that the structure's symmetry forbids. Where it makes a site's atoms differ, the largest is given. An NQR line leaves out the hyperfine field of that order, which would split it.", "The remaining notes are on the crystal's structure and ground state.", "r²SCAN can give a metal moments that are too large, or that the real one lacks, and can choose the wrong order."], "caution": "Some of these results are doubtful; see the notes after them.", "values": {"sites": {"Ni1": {"Vzz_1e21_V_per_m2": 0.96, "asymmetry": 0.24, "isotope": "61Ni", "quadrupole_coupling_size_MHz": 3.76, "highest_NQR_line_MHz": 1.9}, "Ni2": {"Vzz_1e21_V_per_m2": -2.96, "asymmetry": 0.45, "isotope": "61Ni", "quadrupole_coupling_size_MHz": 11.6, "highest_NQR_line_MHz": 6.0}, "Pd1": {"Vzz_1e21_V_per_m2": 3.07, "asymmetry": 0.35, "isotope": "105Pd", "quadrupole_coupling_size_MHz": 49.0, "highest_NQR_line_MHz": 14.4}, "Pd2": {"Vzz_1e21_V_per_m2": -1.0, "asymmetry": 0.57, "isotope": "105Pd", "quadrupole_coupling_size_MHz": 16.0, "highest_NQR_line_MHz": 4.55}, "Cu": {"Vzz_1e21_V_per_m2": -1.44, "asymmetry": 0.19, "Vzz_axis": "at 41° to its shortest bond (to Ni)", "isotope": "63Cu", "quadrupole_coupling_size_MHz": 7.67, "highest_NQR_line_MHz": 3.86}}}, "structure": {"cell": {"a": 13.524, "b": 2.688, "c": 7.131, "beta": 115.85}, "sites": [["Ni", "2a", 0, 0, 0], ["Ni", "4i", 0.145, 0, 0.6745], ["Pd", "4i", 0.1929, 0, 0.3166], ["Pd", "4i", 0.4803, 0, 0.6713], ["Cu", "4i", 0.331, 0, 0.01]], "relaxed_in": "r²SCAN", "starting_structure": "a calculated one from the Alexandria database"}, "ground_state": {"method": "r²SCAN", "program": "our DFT code", "energy_above_hull_meV_per_atom": 84, "magnetic_order": "ferromagnetic"}, "notes_on_the_results": {"notes": ["By Löwdin's projections, Cu's d orbitals hold 9.78 electrons, and dxy + dx²−y² − (dxz + dyz)/2 − dz² is +0.01, with z along the axis of Vzz. These counts move charge from anions to cations, so they compare only between sites with like neighbours, and to about 0.03 electron. A positive imbalance makes Vzz more positive, but uneven p orbitals, which aren't counted, often outweigh it.", "The gradient at Pd1 and Pd2 is what is left of large parts that cancel. In our repeats of gradients over 0.3 × 10²¹ V/m² that passed our other checks, our DFT code's and VASP's sizes differed by over a quarter at 3 of 36 sites of Pd and 12 of 55 of Pt.", "The gradient at Ni1 and Ni2 is less sure than the known error says. In our repeats of gradients over 0.3 × 10²¹ V/m² that passed our other checks, our DFT code's and VASP's sizes differed by over a quarter at 17 of 48 sites of Ni and 12 of 44 of Ir, against 4% of all others.", "At Ni1, Ni2, Pd1 and Pd2, a coarser mesh of k-points may change the gradient by up to a quarter, or by 0.04 × 10²¹ V/m² where it is small."]}, "run_times": {"this_property": ["Our DFT code, r²SCAN single point with electric field gradients, 2 runs (9 atoms, spin-polarised): 3.1 min (3,600 k-points) and 3.9 min (1,728 k-points) on 16 vCPUs.", "Our DFT code, r²SCAN single point (9 atoms, 756 k-points, spin-polarised): 2.2 min on 16 vCPUs (Intel Xeon).", "Together these used 2.5 vCPU-hours."]}}